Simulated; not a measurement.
{"formula": "Pb3IrO7", "space_group": "Cmcm", "property": "Mössbauer parameters", "of": {"nucleus": "193Ir"}, "method": {"name": "r²SCAN", "program": "dft", "known_error": "These runs use the DFT code's usual PAW data, as the ground state did."}, "notes": ["The hyperfine field rests on the calculated magnetic order, leaves out its orbital and dipolar parts, which can be as large, and isn't given as a value. It has hardly been tested at this nucleus, and may be several times off.", "Spin–orbit coupling is left out, which can move the gradients at and beside Pb and Ir. In our tests it moved some heavy elements' by next to nothing, and Bi's in Bi₂Se₃ by over half.", "The gradients are those of the magnetic state, whose order, uneven filling of the orbitals or slight distortion can give a site a gradient or an asymmetry that the structure's symmetry forbids.", "The gradient at Ir depends on how its open d shell is filled, which spin–orbit coupling, left out here, can change. In our tests on four salts of Fe with nearly degenerate d orbitals, the splittings were mostly 1.6 to 3 times too large.", "The remaining notes are on the crystal's structure and ground state.", "The magnetic orders were compared without spin–orbit coupling, which is strong on Ir, and can change which is lowest.", "r²SCAN can choose the wrong magnetic order, or give one to a crystal that really has none."], "caution": "The crystal's structure or ground state is in some doubt; see the notes after the results.", "values": {"sites": {"Ir": {"isomer_shift_mm_per_s": -0.34, "quadrupole_splitting_mm_per_s": -1.84, "Vzz_1e21_V_per_m2": -11.9, "asymmetry": 0.09, "Vzz_axis": "along c", "contact_hyperfine_field_T": null}}}, "structure": {"cell": {"a": 10.5, "b": 7.585, "c": 7.474}, "sites": [["Pb", "4a", 0, 0, 0], ["Pb", "8g", 0.2229, 0.2729, 0.25], ["Ir", "4b", 0, 0.5, 0], ["O", "4c", 0, 0.4146, 0.25], ["O", "8g", 0.1581, 0.0031, 0.25], ["O", "16h", 0.1292, 0.3158, 0.5258]], "relaxed_in": "r²SCAN", "starting_structure": "a calculated one from the Alexandria database"}, "ground_state": {"method": "r²SCAN", "program": "dft", "energy_above_hull_meV_per_atom": 24, "magnetic_order": "antiferromagnetic"}, "notes_on_the_results": {"notes": ["The parameters are for atoms at rest. Velocities are for the γ ray of 73 keV. The splitting has the sign of eQVzz, for the ground level's tabulated quadrupole moment Q of +751 mb (Stone, IAEA, INDC(NDS)-0833, 2021).", "At Ir the calculation gives a contact hyperfine field of size 30.1 T.", "By Löwdin's projections in the DFT code, Ir's d orbitals hold 6.85 electrons, and dxy + dx²−y² − (dxz + dyz)/2 − dz² is −0.36, with z along the axis of Vzz. These counts move charge from anions to cations, so they compare only between sites with like neighbours, and to about 0.03 electron. A positive imbalance makes Vzz more positive, but uneven p orbitals, which aren't counted, often outweigh it.", "The isomer shift is against Ir metal, from the density at the nucleus by a straight line that is fitted to the measured shifts of 7 sites. So few sites make the known error itself unsure, and five of them are complex ions, which we calculated in salts of our own choice.", "The remaining notes are on the crystal's structure and ground state.", "The crystal lies 24 meV per atom above another structure of this formula, one built by analogy with a form of Nd₃IrO₇, in space group Cmcm too but with its atoms arranged differently.", "Without a U, the gap in r²SCAN of a compound with moments on an open d shell can be several times too narrow.", "We don't give the band gap with spin–orbit coupling, which is in doubt."]}, "run_times": {"this_property": ["r²SCAN single point with electric field gradients (44 atoms, 160 k-points, spin-polarised): 90 s on 16 vCPUs (Intel Xeon).", "r²SCAN single point (44 atoms, 160 k-points, spin-polarised): 4.4 min on 16 vCPUs (Intel Xeon).", "Together these used 94 vCPU-minutes."]}}